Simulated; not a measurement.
{"formula": "C24H23NO5S", "space_group": "P1", "property": "effective masses", "method": {"name": "r²SCAN+rVV10 without spin–orbit coupling or phonons, as the bare bands' conductivity masses, averaged over each edge's carriers at 300 K", "program": "The DFT code and BoltzTraP2 26.3.1"}, "notes": ["A carrier's mass is the harmonic mean over directions.", "The distance to the next band is the least at one k-point, among the states within 0.1 eV of the edge.", "A density-of-states mass gives the effective density of states at 300 K, and can lie under the conductivity mass where a band isn't parabolic.", "Values are capped at 50 mₑ. A heavier mass is only rough, and the interpolation's noise can make it far too light.", "Coordinates of k are in the reciprocal axes of the conventional cell.", "The remaining notes are on the crystal's structure and ground state.", "In a crystal of molecules, the gap in r²SCAN+rVV10 was typically 35 to 45% narrower than by G₀W₀ in our tests."], "values": {"electron_mass_mₑ": 7.0, "electron_masses_by_direction_mₑ": {"at 2° from c": 2.6, "at 2° from the normal to the bc plane": 28, "at 3° from the normal to the ac plane": "over 50"}, "electron_density_of_states_mass_mₑ": 7.4, "effective_density_of_conduction_states_at_300_K_per_cm3": 5.1e+20, "conduction_bottom_at": "zone-boundary point k = (0.5, 0, 0)", "distance_to_the_next_conduction_band_eV": 1.27, "hole_mass_mₑ": 19, "hole_masses_by_direction_mₑ": {"at 2° from [110]": 6.9, "at 16° from [1−11]": "over 50", "at 14° from [1−1−1]": "over 50"}, "hole_density_of_states_mass_mₑ": 12, "effective_density_of_valence_states_at_300_K_per_cm3": 1.1e+21, "valence_top_at": "zone-boundary point k = (0.5, 0, 0.5)", "distance_to_the_next_valence_band_eV": 0.76}, "structure": {"cell": {"a": 7.767, "b": 8.175, "c": 8.529, "alpha": 77.18, "beta": 74.53, "gamma": 87.46}, "sites": [["C", "1a", 0, 0, 0], ["C", "1a", 0.0007, 0.8272, 0.0626], ["C", "1a", 0.0521, 0.7664, 0.2093], ["C", "1a", 0.054, 0.109, 0.0819], ["C", "1a", 0.0724, 0.5239, 0.6609], ["C", "1a", 0.0802, 0.1378, 0.4986], ["C", "1a", 0.1098, 0.8771, 0.2873], ["C", "1a", 0.1128, 0.0503, 0.2248], ["C", "1a", 0.1427, 0.2712, 0.5705], ["C", "1a", 0.1712, 0.1721, 0.31], ["C", "1a", 0.3394, 0.504, 0.9691], ["C", "1a", 0.4111, 0.5502, 0.0882], ["C", "1a", 0.4322, 0.3763, 0.9049], ["C", "1a", 0.4714, 0.9399, 0.7815], ["C", "1a", 0.5579, 0.4581, 0.1142], ["C", "1a", 0.5914, 0.8839, 0.3497], ["C", "1a", 0.6003, 0.7598, 0.2601], ["C", "1a", 0.6065, 0.844, 0.5131], ["C", "1a", 0.6035, 0.9798, 0.6092], ["C", "1a", 0.6284, 0.5928, 0.3314], ["C", "1a", 0.6329, 0.6768, 0.5845], ["C", "1a", 0.6456, 0.5535, 0.4946], ["C", "1a", 0.6532, 0.4552, 0.2401], ["C", "1a", 0.793, 0.9937, 0.6245], ["H", "1a", 0.044, 0.6324, 0.2615], ["H", "1a", 0.0486, 0.2433, 0.035], ["H", "1a", 0.0548, 0.478, 0.7944], ["H", "1a", 0.1231, 0.018, 0.5614], ["H", "1a", 0.1387, 0.2991, 0.2534], ["H", "1a", 0.1511, 0.8274, 0.4004], ["H", "1a", 0.211, 0.5635, 0.6007], ["H", "1a", 0.2237, 0.5625, 0.9336], ["H", "1a", 0.3157, 0.17, 0.2943], ["H", "1a", 0.3546, 0.6451, 0.1562], ["H", "1a", 0.3367, 0.9238, 0.7707], ["H", "1a", 0.4063, 0.3199, 0.8099], ["H", "1a", 0.4681, 0.0412, 0.8468], ["H", "1a", 0.5081, 0.8253, 0.8576], ["H", "1a", 0.5683, 0.0981, 0.5369], ["H", "1a", 0.5789, 1.0141, 0.2901], ["H", "1a", 0.5954, 0.795, 0.1312], ["H", "1a", 0.6467, 0.6442, 0.7106], ["H", "1a", 0.6691, 0.4248, 0.5501], ["H", "1a", 0.8339, 0.2086, 0.4435], ["H", "1a", 0.9113, 0.7755, 0.8902], ["H", "1a", 0.9545, 0.0476, 0.889], ["H", "1a", 0.9806, 0.6253, 0.6392], ["O", "1a", 0.0235, 0.3921, 0.5925], ["O", "1a", 0.2881, 0.2695, 0.5979], ["O", "1a", 0.7488, 0.3347, 0.2741], ["O", "1a", 0.8549, 0.883, 0.7181], ["O", "1a", 0.9503, 0.7147, 0.9872], ["N", "1a", 0.8888, 0.128, 0.5263], ["S", "1a", 0.606, 0.3117, -0.0101]], "relaxed_in": "r²SCAN+rVV10", "starting_structure": "a measured one from the Crystallography Open Database"}, "ground_state": {"method": "r²SCAN+rVV10", "program": "dft", "energy_above_hull_meV_per_atom": 184, "magnetic_order": "none"}, "notes_on_the_results": {"notes": ["Electrons, whose edge lies at the zone-boundary point k = (0.5, 0, 0): 2.63 mₑ at 2° from c, 27.7 at 2° from the normal to the bc plane and 95 at 3° from the normal to the ac plane, with a harmonic mean of 7.03. Their density-of-states mass, with all bands and valleys, is 7.42 mₑ. At the edge's own wavevector, the next band lies 1.57 eV higher. Among the states within 0.1 eV of the edge, that vertical distance falls to about 1.27 eV.", "Holes, whose edge lies at the zone-boundary point k = (0.5, 0, 0.5): 6.87 mₑ at 2° from [110], 120 at 16° from [1−11] and 150 at 14° from [1−1−1], with a harmonic mean of 18.7. Their density-of-states mass, with all bands and valleys, is 12.3 mₑ. At the edge's own wavevector, the next band lies 0.86 eV lower. Among the states within 0.1 eV of the edge, that vertical distance falls to about 0.76 eV.", "The remaining notes are on the crystal's structure and ground state.", "Its volume ends 8% smaller than in the measured structure from which it began. The calculation leaves out thermal and zero-point expansion."], "on_the_method": {"known_error": "We have no test on crystals of molecules or on bands as narrow as its electrons' and holes', whose masses depend strongly on the functional, and whose real carriers often hop as small polarons."}}, "run_times": {"this_property": ["r²SCAN+rVV10 single point with band energies, 4 runs (54 atoms, 18 k-points): from 31 s (bands at 58 k-points) to 67 s (bands at 320 k-points) on 16 vCPUs, summing to 3.3 min.", "BoltzTraP2, band interpolation and Boltzmann transport (54 atoms, 2 bands, 312 irreducible k-points): 2 s on 4 vCPUs (Intel Xeon).", "Together these used 53 vCPU-minutes."]}}